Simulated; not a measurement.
{"material": "amorphous SiO₂/largely crystalline HfO₂ with an oxide layer of 75% Ta and 25% Nb", "family": "dipole layers between amorphous silica and largely crystalline hafnia", "design": {"dopant": "Ta", "codopant": "Nb", "share": 25}, "added_cations_1e14_per_cm2": {"Nb": 1.81, "Ta": 5.44}, "method": "Learned potentials made this structure. NEP89 quenched the two films, and PET-MAD relaxed them, and then, with every mass set to 25 u, melted the middle of the stack at 5000 K, held it at 3200 K for 4.5 ps, cooled it to 1400 K in 9 ps and then to 100 K, and relaxed it. r²SCAN at 500 eV (PAW, Γ point, dipole correction) then relaxed it for up to 12 steps, towards 0.12 eV/Å. Atoms tagged 0 stayed where the potentials put them, and those tagged 2 moved as one body. The undoped stacks' and crystalline oxides' values were calculated beforehand in the DFT code, with the same PAW files. A threshold shift is the vacuum step of a blank, which is the same stack with a layer of HfO₂, less this stack's.", "check_against_measurements": "This method missed its check: for six elements, differences between mean shifts were 0.32 V off, where 0.25 was allowed and predicting no change gives 0.44. That supports a large change's direction, and not its size. The other quantities are unchecked. No measured shift was compared for Nb.", "limits": "There is no silicon channel, gate metal or fixed charge, and the layer was put at the interface by hand. The potentials have no explicit long-range electrostatics. PET-MAD's energies favour large dipoles more than r²SCAN's do, so it probably exaggerates differences between layers. The slab's free faces can set its gap. The melt's height is fixed by an assumed volume for each oxide, which the added thickness mostly repeats.", "note": "This is one small glass. Its step scatters from glass to glass by 0.6 to 1.2 V, depending on the layer, so only the mean of many is a prediction. A state's shares are as the DFT code divides it among the atoms, and another division would give other shares.", "zero_of_the_shifts": "The blank only adds HfO₂ to HfO₂, which should shift nothing, yet its vacuum step lies 0.26 ± 0.05 V from that of the stack with no layer, for an unknown cause. So the zero of these shifts is unsure by about that much, and those from the blank were mostly more negative than the measured ones. This layer's mean shift is negative from the blank and positive from the stack with no layer, so the calculation doesn't show which way it moves a threshold.", "threshold_shift_of_all_cells_V": {"mean": -0.196, "standard_error": 0.076, "cells": 127, "mean_from_the_stack_with_no_layer": 0.067}, "r2SCAN": {"vacuum_step_hafnia_less_silica_eV": -1.81, "slab_gap_eV": 3.856, "highest_filled_state_shares": {"Si": 0.03, "O": 0.96, "Hf": 0.0, "Ta": 0.01, "Nb": 0.0}, "lowest_empty_state_shares": {"Si": 0.01, "O": 0.34, "Hf": 0.04, "Ta": 0.05, "Nb": 0.56}, "threshold_shift_V": -0.023, "largest_force_left_eV_per_angstrom": 0.086, "dopants": {"Nb": {"effective_coordination_number": 4.31, "oxygen_bond_angstrom": 1.908, "share_of_its_oxygens_on_Si": 0.22, "share_of_its_oxygens_on_Hf": 0.67}, "Ta": {"effective_coordination_number": 5.01, "oxygen_bond_angstrom": 1.945, "share_of_its_oxygens_on_Si": 0.26, "share_of_its_oxygens_on_Hf": 0.35}}, "Si_O_Si_bridges": 44, "oxygens_on_one_Si": 8, "O_O_bonds": 0}, "structure_from_the_learned_potentials": {"cell_angstrom": [10.5, 10.5, 30.0], "elements": "Si O O O O Si O Si O O O O O O O O Si O O O O Si Si O Si Si Si Si O O O O O O O O O Si O O O Si Si O O O Si O Si Si Si Si O O Si O O O O O O O Si Si O O Si Si O Si O O Hf O O O Hf O O Hf O Hf Hf Hf O O O Hf Hf Hf O O O O O O O O O O O Hf O Hf Hf O O O Hf Hf O Hf O Hf O O O O O Hf Hf O O O O O Hf O O O O Hf Hf O Hf O O O O O O O Hf Hf O Ta O O O O O O O Nb O O O Ta Ta O Nb O O Ta O O Ta Ta O O O O", "tags": "1111100110011010000000000111011101111111110010011001101101101011000000012121111111212112121212121221222211211111112122222122211122122111222212221111111111111111111111111111", "positions_angstrom": [[1.692, 8.876, 12.645], [6.826, 2.922, 13.439], [8.812, 1.767, 11.928], [2.217, 7.571, 11.803], [4.165, 0.255, 10.384], [8.188, 0.898, 6.853], [1.486, 5.811, 5.204], [2.748, 0.646, 11.044], [10.359, 6.838, 11.111], [5.612, 6.841, 7.201], [10.018, 4.666, 8.463], [8.178, 3.212, 9.861], [7.86, 0.556, 14.135], [2.063, 1.444, 7.824], [8.973, 9.092, 10.26], [3.98, 1.221, 5.876], [5.26, 0.381, 6.446], [0.76, 6.857, 7.52], [5.217, 0.581, 8.047], [10.128, 4.132, 5.957], [8.543, 2.496, 7.18], [6.962, 6.324, 7.999], [1.515, 7.2, 6.113], [6.756, 0.891, 6.041], [4.861, 9.972, 9.155], [1.396, 6.29, 11.195], [9.443, 2.408, 10.541], [8.209, 2.035, 13.452], [9.312, 0.175, 5.879], [2.527, 2.246, 11.29], [8.264, 5.18, 11.505], [4.337, 4.196, 13.31], [3.102, 7.544, 6.327], [0.082, 9.048, 12.381], [2.508, 10.249, 12.366], [5.552, 9.003, 16.323], [6.28, 9.412, 9.769], [1.466, 3.351, 11.926], [1.673, 0.006, 10.011], [10.172, 1.47, 9.397], [6.668, 5.466, 9.341], [5.9, 4.136, 12.857], [1.259, 4.335, 5.918], [4.125, 8.691, 8.462], [1.738, 5.829, 9.685], [7.865, 5.227, 7.134], [2.407, 1.551, 6.194], [8.143, 7.691, 12.237], [7.953, 6.158, 12.774], [0.943, 5.465, 8.341], [9.067, 4.085, 7.212], [7.767, 9.161, 9.164], [2.35, 4.184, 15.196], [0.387, 9.993, 7.743], [9.508, 8.188, 11.493], [9.266, 2.858, 14.375], [1.448, 0.438, 5.498], [0.148, 3.385, 10.989], [5.961, 3.942, 11.245], [7.754, 7.709, 8.432], [1.807, 4.961, 12.055], [8.077, 10.421, 8.198], [7.277, 4.445, 10.442], [3.803, 4.715, 14.762], [0.643, 8.482, 5.561], [5.111, 9.277, 6.122], [0.287, 9.986, 6.12], [4.492, 8.036, 7.005], [2.027, 2.975, 5.46], [0.948, 0.635, 8.744], [1.867, 4.512, 7.421], [1.133, 2.844, 13.401], [8.515, 9.629, 23.257], [3.846, 4.259, 19.063], [4.634, 9.622, 24.744], [5.699, 0.176, 18.654], [10.167, 0.958, 20.701], [3.6, 5.975, 21.108], [8.742, 0.968, 19.05], [2.353, 6.05, 19.434], [3.177, 0.708, 19.18], [5.1, 7.842, 20.723], [0.68, 0.867, 24.354], [2.371, 9.3, 19.304], [7.4, 0.88, 22.974], [8.839, 6.2, 21.025], [0.868, 6.101, 20.974], [5.932, 0.875, 24.368], [7.699, 6.261, 19.258], [3.272, 6.113, 23.263], [3.569, 9.534, 21.084], [1.825, 9.615, 24.782], [6.145, 9.684, 20.948], [4.634, 6.116, 24.745], [6.164, 6.122, 20.913], [1.827, 6.112, 24.782], [0.833, 9.748, 20.64], [7.08, 6.128, 24.796], [1.829, 2.614, 24.781], [8.3, 10.348, 17.0], [4.684, 4.372, 22.78], [0.682, 7.865, 24.359], [4.68, 0.87, 22.782], [0.681, 4.365, 24.358], [2.316, 2.643, 19.478], [2.883, 0.427, 15.86], [4.637, 2.624, 24.737], [6.446, 7.911, 19.124], [7.691, 2.833, 19.347], [10.245, 7.893, 20.656], [10.388, 5.135, 15.774], [4.808, 0.742, 20.552], [8.312, 6.318, 17.259], [10.308, 4.398, 20.695], [9.927, 0.879, 22.77], [3.602, 2.579, 21.079], [9.932, 7.874, 22.775], [4.684, 7.864, 22.785], [9.884, 9.628, 24.728], [5.931, 4.375, 24.37], [8.518, 6.128, 23.263], [1.255, 4.346, 19.15], [7.402, 7.876, 22.977], [7.08, 2.626, 24.79], [7.077, 9.626, 24.787], [8.902, 8.074, 19.185], [5.048, 4.398, 20.724], [0.84, 9.912, 17.814], [2.154, 0.865, 22.966], [9.886, 6.123, 24.736], [8.829, 2.623, 21.118], [8.516, 2.629, 23.259], [3.27, 9.616, 23.265], [8.788, 9.756, 21.093], [7.498, 9.614, 19.41], [3.138, 8.97, 17.202], [9.929, 4.377, 22.774], [2.158, 7.864, 22.973], [7.402, 4.382, 22.979], [2.154, 4.364, 22.968], [8.947, 4.392, 19.19], [9.888, 2.625, 24.73], [5.933, 7.872, 24.372], [3.27, 2.616, 23.26], [0.258, 2.429, 16.607], [4.488, 0.299, 16.925], [1.975, 8.669, 14.231], [0.942, 2.626, 21.042], [6.878, 2.772, 17.454], [1.163, 7.676, 19.164], [0.602, 1.565, 18.899], [0.111, 0.121, 15.574], [5.742, 0.846, 15.712], [5.314, 3.769, 17.489], [4.985, 4.06, 15.696], [8.968, 6.047, 14.006], [2.719, 6.265, 17.385], [7.212, 9.916, 15.548], [9.301, 6.784, 15.776], [6.424, 4.501, 19.14], [4.183, 7.133, 16.76], [5.404, 5.963, 17.41], [8.043, 8.278, 15.191], [0.473, 3.524, 15.089], [0.266, 7.898, 16.126], [3.982, 6.346, 15.033], [10.129, 0.792, 17.369], [1.544, 9.45, 15.895], [4.198, 2.234, 17.528], [3.763, 7.728, 19.246], [6.076, 2.429, 20.519], [6.489, 5.628, 13.257]]}, "structure_after_r2SCAN": {"cell_angstrom": [10.5, 10.5, 30.0], "elements": "Si O O O O Si O Si O O O O O O O O Si O O O O Si Si O Si Si Si Si O O O O O O O O O Si O O O Si Si O O O Si O Si Si Si Si O O Si O O O O O O O Si Si O O Si Si O Si O O Hf O O O Hf O O Hf O Hf Hf Hf O O O Hf Hf Hf O O O O O O O O O O O Hf O Hf Hf O O O Hf Hf O Hf O Hf O O O O O Hf Hf O O O O O Hf O O O O Hf Hf O Hf O O O O O O O Hf Hf O Ta O O O O O O O Nb O O O Ta Ta O Nb O O Ta O O Ta Ta O O O O", "tags": "1111100110011010000000000111011101111111110010011001101101101011000000012121111111212112121212121221222211211111112122222122211122122111222212221111111111111111111111111111", "positions_angstrom": [[1.705, 8.794, 12.645], [6.938, 2.741, 13.415], [8.857, 1.606, 11.909], [2.216, 7.522, 11.755], [4.154, 0.219, 10.398], [8.188, 0.898, 6.853], [1.486, 5.811, 5.204], [2.724, 0.593, 11.037], [10.343, 6.759, 11.138], [5.612, 6.841, 7.201], [10.018, 4.666, 8.463], [8.171, 3.145, 9.876], [7.937, 0.322, 14.106], [2.063, 1.444, 7.824], [8.93, 9.024, 10.327], [3.98, 1.221, 5.876], [5.26, 0.381, 6.446], [0.76, 6.857, 7.52], [5.217, 0.581, 8.047], [10.128, 4.132, 5.957], [8.543, 2.496, 7.18], [6.962, 6.324, 7.999], [1.515, 7.2, 6.113], [6.756, 0.891, 6.041], [4.861, 9.972, 9.155], [1.392, 6.23, 11.196], [9.436, 2.346, 10.552], [8.29, 1.816, 13.449], [9.312, 0.175, 5.879], [2.501, 2.196, 11.242], [8.254, 5.107, 11.502], [4.432, 3.869, 13.4], [3.102, 7.544, 6.327], [0.079, 8.936, 12.452], [2.467, 10.195, 12.359], [5.801, 8.757, 16.512], [6.282, 9.416, 9.769], [1.46, 3.292, 11.918], [1.666, -0.043, 9.991], [10.18, 1.46, 9.389], [6.682, 5.436, 9.34], [5.97, 3.94, 12.874], [1.259, 4.335, 5.918], [4.125, 8.691, 8.462], [1.737, 5.794, 9.686], [7.865, 5.227, 7.134], [2.407, 1.551, 6.194], [8.156, 7.574, 12.335], [7.962, 6.02, 12.815], [0.943, 5.465, 8.341], [9.067, 4.085, 7.212], [7.771, 9.156, 9.176], [2.506, 3.701, 15.35], [0.387, 9.993, 7.743], [9.491, 8.102, 11.545], [9.363, 2.54, 14.429], [1.448, 0.438, 5.498], [0.105, 3.345, 11.04], [5.976, 3.843, 11.252], [7.754, 7.709, 8.432], [1.808, 4.898, 12.053], [8.077, 10.421, 8.198], [7.267, 4.387, 10.43], [3.941, 4.262, 14.902], [0.643, 8.482, 5.561], [5.111, 9.277, 6.122], [0.287, 9.986, 6.12], [4.492, 8.036, 7.005], [2.027, 2.975, 5.46], [0.948, 0.635, 8.744], [1.867, 4.512, 7.421], [1.196, 2.723, 13.384], [8.994, 9.131, 23.353], [4.287, 3.909, 19.219], [5.113, 9.124, 24.839], [6.301, -0.153, 18.875], [10.663, 0.509, 20.785], [4.062, 5.557, 21.235], [9.209, 0.473, 19.157], [2.759, 5.547, 19.61], [3.735, 0.08, 19.092], [5.489, 7.362, 20.8], [1.159, 0.37, 24.45], [2.716, 8.801, 19.355], [7.879, 0.382, 23.07], [9.275, 5.719, 21.126], [1.298, 5.578, 21.096], [6.41, 0.377, 24.463], [8.111, 5.791, 19.378], [3.751, 5.616, 23.359], [3.998, 9.05, 21.143], [2.304, 9.118, 24.877], [6.58, 9.177, 21.12], [5.113, 5.619, 24.84], [6.609, 5.667, 21.018], [2.306, 5.615, 24.877], [1.266, 9.268, 20.717], [7.558, 5.631, 24.891], [2.308, 2.116, 24.876], [8.666, 10.21, 16.923], [5.163, 3.875, 22.875], [1.161, 7.368, 24.454], [5.159, 0.372, 22.878], [1.16, 3.868, 24.453], [2.852, 2.169, 19.433], [3.231, 0.006, 16.061], [5.116, 2.127, 24.832], [6.851, 7.456, 19.244], [8.082, 2.346, 19.41], [10.65, 7.396, 20.755], [10.549, 4.85, 15.673], [5.286, 0.248, 20.645], [8.574, 5.906, 17.317], [10.751, 3.852, 20.779], [10.406, 0.382, 22.866], [4.036, 2.03, 21.097], [10.41, 7.376, 22.87], [5.163, 7.367, 22.881], [10.363, 9.131, 24.824], [6.41, 3.878, 24.465], [8.996, 5.631, 23.358], [1.716, 3.827, 19.273], [7.881, 7.379, 23.073], [7.559, 2.129, 24.885], [7.556, 9.129, 24.882], [9.317, 7.585, 19.28], [5.522, 3.935, 20.834], [1.131, 9.44, 17.89], [2.632, 0.368, 23.062], [10.365, 5.626, 24.832], [9.277, 2.134, 21.191], [8.994, 2.132, 23.354], [3.749, 9.118, 23.36], [9.249, 9.241, 21.213], [7.921, 9.14, 19.596], [3.335, 8.405, 17.231], [10.408, 3.879, 22.869], [2.637, 7.366, 23.069], [7.881, 3.884, 23.074], [2.633, 3.867, 23.064], [9.36, 3.897, 19.283], [10.367, 2.127, 24.826], [6.412, 7.375, 24.468], [3.749, 2.119, 23.355], [0.339, 2.153, 16.735], [4.755, -0.134, 17.114], [2.12, 8.487, 14.189], [1.392, 2.113, 21.134], [7.224, 2.41, 17.522], [1.556, 7.158, 19.28], [1.123, 1.113, 18.938], [0.523, -0.172, 15.658], [6.026, 0.618, 15.989], [5.661, 3.398, 17.574], [5.134, 3.583, 15.8], [8.981, 5.832, 14.04], [3.016, 5.673, 17.53], [7.442, 9.753, 15.619], [9.421, 6.5, 15.802], [6.853, 4.05, 19.249], [4.399, 6.632, 16.922], [5.727, 5.488, 17.484], [8.215, 8.033, 15.366], [0.578, 3.198, 15.142], [0.469, 7.54, 16.109], [4.12, 5.894, 15.189], [10.498, 0.437, 17.446], [1.796, 8.994, 15.976], [4.429, 1.929, 17.813], [4.163, 7.243, 19.266], [6.536, 2.003, 20.68], [6.514, 5.44, 13.305]]}, "run_times": ["melt and quench of 2 cells with the learned potential PET-MAD, 64 runs (172 atoms): 3,466 to 6,627 s each on 4 vCPUs (AMD EPYC, Intel Xeon).", "r²SCAN relaxation, 128 runs (172 atoms): 137 to 808 s each on 16 vCPUs (AMD EPYC, Intel Xeon).", "HSE06 single point, 4 runs (172 atoms): 474 to 618 s each on 16 vCPUs (AMD EPYC)."]}